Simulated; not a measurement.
{"formula": "EuHg", "space_group": "Pm-3m", "property": "magnetic moments under pressure", "method": {"name": "r²SCAN, from cells of slightly less and more volume with the shape and atoms relaxed, at 0 K", "program": "dft", "known_error": "In our tests of r²SCAN on three strongly magnetic metals, the net moment's fall with pressure was within 12% of the measured one in two of them, but three times too small in YFe₂, and in 29 crystals whose d ln m/d ln V was 1 or more, another meta-GGA found no magnetic order in half, and typically differed by a factor of two in the rest."}, "notes": ["The values leave out spin–orbit coupling.", "The remaining notes are on the crystal's structure and ground state.", "r²SCAN puts Eu's filled 4f levels too high, which narrows the gap of a compound of divalent Eu or closes it, and its volume can be 5% too small.", "r²SCAN can choose the wrong magnetic order in a metal."], "caution": "The crystal's structure or ground state is in some doubt; see the notes after the results.", "structure": {"cell": {"a": 3.859}, "sites": [["Eu", "1a", 0, 0, 0], ["Hg", "1b", 0.5, 0.5, 0.5]], "relaxed_in": "r²SCAN", "starting_structure": "a measured one from the Crystallography Open Database"}, "values": {"log_moment_slope_with_log_volume": 0.04, "hydrostatic_bulk_modulus_GPa": 41.3}, "ground_state": {"method": "r²SCAN", "program": "dft", "energy_above_hull_meV_per_atom": 0, "magnetic_order": "antiferromagnetic"}, "notes_on_the_results": {"notes": ["With 2% less and more volume (steps of 0.02 in ln V), and the shape and atoms relaxed, in the same magnetic order, the pressure changes by +0.87 and −0.78 GPa, which is a bulk modulus of 41.3 GPa.", "The integral of the spin density's size, which is 3.66 μB per atom, changes by −0.08% when squeezed and by +0.08% when stretched, so d ln m/d ln V is 0.04.", "The remaining notes are on the crystal's structure and ground state.", "In its magnetic order, a distortion strains the crystal by up to 1.2%, which is averaged out in the structure that is given.", "Spin–orbit coupling takes the ground state's density of states at the Fermi level from 0.69 to 0.82 per eV per atom."]}, "run_times": {"this_property": ["r²SCAN relaxation in a fixed cell, 5 runs (4 atoms, 1,782 k-points, spin-polarised, 1 step): 11 to 18 s each on 16 vCPUs (AMD EPYC), summing to 71 s."]}}